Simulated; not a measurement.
{"formula": "K4CaBr6", "space_group": "R-3c", "property": "electric field gradients and quadrupole couplings", "method": {"name": "r²SCAN+rVV10", "program": "dft", "known_error": "In our tests on 74 crystals, 83 quadrupole couplings of various elements lay typically 10% from the measured ones, and within 25% four times in five, though small ones can be far off."}, "notes": ["The gradients are for atoms at rest. Vzz is the tensor's principal value of largest size. A coupling is the size of eQVzz/h, for the isotope's tabulated quadrupole moment Q (Stone, IAEA, INDC(NDS)-0833, 2021). A site's number counts its element's sites in the structure's order.", "The remaining notes are on the crystal's structure and ground state.", "The gap of a halide in r²SCAN+rVV10 is typically 25 to 35% too narrow, by our tests."], "structure": {"cell": {"a": 12.746, "c": 15.639}, "sites": [["K", "6a", 0, 0, 0.25], ["K", "18e", 0.3791, 0, 0.25], ["Ca", "6b", 0, 0, 0], ["Br", "36f", 0.033, 0.1972, 0.3936]], "relaxed_in": "r²SCAN+rVV10", "starting_structure": "a calculated one from the Alexandria database"}, "values": {"sites": {"K1": {"Vzz_1e21_V_per_m2": -1.32, "asymmetry": 0.0, "isotope": "39K", "quadrupole_coupling_size_MHz": 1.93, "highest_NQR_line_MHz": 0.966}, "K2": {"Vzz_1e21_V_per_m2": -0.53, "asymmetry": 0.31, "isotope": "39K", "quadrupole_coupling_size_MHz": 0.773, "highest_NQR_line_MHz": 0.393}, "Ca": {"Vzz_1e21_V_per_m2": -0.057, "asymmetry": 0.0, "isotope": "43Ca", "quadrupole_coupling_size_MHz": 0.057, "highest_NQR_line_MHz": 0.012}, "Br": {"Vzz_1e21_V_per_m2": 3.33, "asymmetry": 0.75, "Vzz_axis": "at 17° to its shortest bond (to Ca)", "isotope": "79Br", "quadrupole_coupling_size_MHz": 24.9, "highest_NQR_line_MHz": 13.5}}}, "ground_state": {"method": "r²SCAN+rVV10", "program": "dft", "energy_above_hull_meV_per_atom": 8, "magnetic_order": "none"}, "notes_on_the_results": {"notes": ["By Löwdin's projections, Br's p orbital along the axis of Vzz holds 1.86 electrons, and the two across it 1.91 each on average. These counts move charge from anions to cations, so they compare only between sites with like neighbours, and to about 0.03 electron. In our tests an imbalance of under 0.2 electron followed the gradient poorly."]}, "run_times": {"this_property": ["r²SCAN+rVV10 single point with electric field gradients (22 atoms, 54 k-points): 14 s on 16 vCPUs (Intel Xeon).", "r²SCAN+rVV10 single point (22 atoms, 54 k-points): 17 s on 16 vCPUs (Intel Xeon).", "Together these used 8.3 vCPU-minutes."]}}